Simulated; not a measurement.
{"fragment": "NiCp(NO)", "formula": "NiC5H5NO", "covered_by": "Cl*, 9 in the cell, or 7.8 a nm²", "abbreviations": {"Cp": "cyclopentadienyl, C5H5"}, "face": "NiSi₂(111)", "about": "Part of a network of reactions for the thermal atomic layer deposition of NiSi2 on itself. The slab was cut from the crystal at rev-vdW-DF2's lattice (a = 5.437 Å), and is 10.9 Å thick, with its lowest 50% of atoms held and Si outermost. In rev-vdW-DF2 it had the lowest surface energy of 18 endings of 9 low-index faces that aren't polar, each in its smallest cell, at chemical potentials midway between those of the film's equilibria with its two neighbouring solids. In rev-vdW-DF2's tests of this slab with Cl, CO and an adatom, a finer k-mesh than the energies' moved an energy of adsorption by up to 0.02 eV (2.5%), a wider cell (where the site was the same) by 0.009 eV (1.1%), and more held layers by 0.01 eV (1.2%), where the percentages are of those energies' mean size.", "method": "Plane-wave PAW DFT in our DFT code. rev-vdW-DF2 made the structures and vibrations, from starts that learned potentials proposed, and r²SCAN+rVV10, optB88-vdW and RPBE are single points on those structures. optB88-vdW is close kin to rev-vdW-DF2, so their agreement shows little. RPBE has no dispersion, so it binds large fragments too weakly, to the slab and to each other. A star marks what is adsorbed. Energies are electronic, with no zero-point energy unless they say so. PET-MAD ran with D3 dispersion. The slab is Ni36Si72, with its lowest 54 atoms held, in a cell of 1.15 nm² by 32.5 Å, with a dipole correction. Its k-mesh is 2×2 shifted for structures and 3×3 shifted for energies, which are extrapolated from a Gaussian smearing of 0.2 eV. Each energy had a search for lower electronic states. rev-vdW-DF2's also tested for a magnet, and the other methods have spin only where it found one. In a bond or a structure the slab's atoms are marked (s) and the layer's (l), and z is from the slab's highest atom under the layer alone. Atoms count as bonded within 1.22 times the sum of their covalent radii plus 0.1 Å, and hollows of different stacking aren't told apart. Wavenumbers are with the slab held still, so by the reduced mass the stretch of a bond to one of its atoms is too low, by up to about half where that atom is much the lighter. The layer is held still too, so the stretch of a heavy atom's bond to one of its light atoms can be several times too low. The layer's copies are spectators, and whatever the equation names is added to them. Every structure has that same count, which stay whole on the slab but are arranged anew, and its energy is taken against the layer alone, as its own search arranged it, which needn't be the lowest way. What is added can squeeze the spectators into the rest of a small cell, which can cost more than on a wide face at this coverage. Only a metal atom that is added, bare or in a complex, may bond to spectators, and not if one of its ligands is their like. Any other bond to one counts as another species, and so as another step. Whether such a layer would form, or last at a process's temperature, isn't tested here.", "the_layer_alone_in_rev-vdW-DF2": {"copies_by_their_bonds": {"Cl to 1 Si": 9}}, "known_errors": ["Against 9 binding energies of H, O and small molecules on Ru, Rh and Ir, derived from measurements, the mean absolute error was 0.33 eV (29% of the mean size) in rev-vdW-DF2, 0.49 (43%) in r²SCAN+rVV10, 0.33 (29%) in optB88-vdW and 0.29 (25%) in RPBE. In rev-vdW-DF2, all of them were too strong. RPBE's error is mostly that of NH₃ and two alkanes, which it binds too weakly or not at all. In rev-vdW-DF2, 7 differences between them of over 0.2 eV (0.61 on average) were 25% off, and 100% had the right sign. So rev-vdW-DF2 missed our pass mark (0.2 eV and 25%, with differences under 50% off and 85% right in sign). Trends between faces are barely tested. No measured case had a halogen, a precursor or a large ligand, or was on Mo or a compound.", "In all 26 whole reactions that were checked against tabulated enthalpies (of metal halides, carbonyls and RuO₄), all four methods put the way from the gaseous precursor to the film too far uphill, by a mean 1.6 to 1.9 eV a molecule (47% to 57% of the mean size). Their spread doesn't show this error, and how it's shared among the steps is unknown.", "That check is of clean faces. Among spectators only two values were checked, water's binding among O on Ru and CO's barrier to burning among O on Rh (with 0.44 of a layer, against the measured 0.5), and the mean absolute error was 0.18 eV (20% of the mean size) in rev-vdW-DF2, 0.33 (37%) in r²SCAN+rVV10, 0.18 (21%) in optB88-vdW and 0.27 (30%) in RPBE. These are too few for a pass.", "A lower arrangement may exist. A fragment that is no step's reactant has seldom had such a start.", "Of 161 random states and tops on covered faces, a search twice as long from another seed found one lower by over 0.1 eV for 29 (18%), by 1.12 eV at most, and only a higher one for 25. It found one for 1 of the 2 that had none.", "In 14 random cases with no spin in the narrower cells, VASP's r²SCAN+rVV10 gave the saddles' heights over their two ends within 0.008 eV of this program's on average (1.0% of their mean size), and 0.04 eV at worst."], "search": "The learned potential PET-MAD relaxed 56 starts, and then 32 changes to the lowest. The starts brought the free molecule down onto the layer or into a hole in it, or took its poses from the clean face, so a lower form may lie behind a barrier. Some were set aside, as it broke up (4 starts); one of the slab's atoms left its site (1 start). Another learned potential relaxed the lowest again. DFT relaxed 4 of the proposed structures.", "reaction": "NiCp(NO)(g) → NiCp(NO)*", "its_energy_eV": {"covered": {"rev-vdW-DF2": -0.32, "r²SCAN+rVV10": -0.37, "optB88-vdW": -0.46, "RPBE": 0.13, "range": "0.59 eV, 184% of their mean size (0.14 eV without RPBE)", "signs": "differ, but only by RPBE's"}, "clean": {"rev-vdW-DF2": -1.54, "r²SCAN+rVV10": -1.83, "optB88-vdW": -1.71, "RPBE": -0.19}}, "rise_from_the_clean_face_eV": {"rev-vdW-DF2": 1.22, "r²SCAN+rVV10": 1.47, "optB88-vdW": 1.26, "RPBE": 0.32, "range": "1.15 eV, 108% of their mean size (0.25 eV without RPBE)", "signs": "agree"}, "in_rev-vdW-DF2": {"bonded": "it lies clear of the slab", "bonded_on_the_clean_face": "Ni to 1 Si; N to 1 Ni and 1 Si; O to 1 Si", "bonds_to_the_slab_Å": "none, and the nearest contact is 4.71 Å", "own_bonds_Å": {"Ni1–C2": 2.1, "Ni1–C4": 2.1, "C2–C4": 1.43, "Ni1–C6": 2.1, "C4–C6": 1.43, "Ni1–C8": 2.11, "C6–C8": 1.43, "Ni1–C10": 2.1, "C2–C10": 1.43, "C8–C10": 1.43, "Ni1–N12": 1.61, "N12–O13": 1.17}, "bader_charge_e": 0.08, "bader_charges_e": {"Ni1": 0.66, "C2": -0.11, "C4": -0.11, "C6": -0.11, "C8": -0.11, "C10": -0.11, "N12": 0.06, "O13": -0.39}, "work_function_eV": {"the_layer_alone": 5.79, "with_it": 5.37}, "wavenumbers_cm-1": "17 27 30 39 49 56 81 90 314 317 326 480 487 583 585 658 790 802 807 814 815 877 884 995 998 1035 1037 1111 1245 1316 1318 1408 1411 1808 3140 3140 3152 3153 3162", "to_the_nearest_spectators_Å": ["H11–Cl(l) 2.99", "H9–Cl(l) 3.05", "H11–Cl(l) 3.06"], "structure_Å": "Ni1 0.00 0.00 5.56; C2 -1.48 -1.17 6.49; H3 -2.41 -0.77 6.89; C4 -0.24 -1.28 7.21; H5 -0.07 -0.98 8.24; C6 0.74 -1.82 6.32; H7 1.78 -2.01 6.55; C8 0.11 -2.04 5.05; H9 0.59 -2.43 4.16; C10 -1.26 -1.64 5.16; H11 -2.00 -1.66 4.36; N12 0.39 1.51 5.15; O13 0.67 2.62 4.88; Cl(l) -3.26 -0.21 2.07; Cl(l) 2.51 -3.56 2.08; Cl(l) -1.35 -3.59 2.07"}, "notes": ["NiCp(NO)* is bound differently on the clean face (Ni to 1 Si; N to 1 Ni and 1 Si; O to 1 Si), so the two faces' values are of unlike states."], "doubts": ["Some of these results are doubtful; see the notes after them."], "notes_on_the_results": {"doubts": ["In rev-vdW-DF2 1 of 4 starts of NiCp(NO)* didn't stay as they were. The lowest of those moved an atom of the surface by 1.9 Å, 0.13 eV below the given state, which may be short-lived."]}, "run_times": ["a search for a fragment's layers with the learned potential PET-MAD (126 atoms): 3,204 s on 16 vCPUs (AMD EPYC).", "anneals by molecular dynamics, and relaxations with a learned potential, and not DFT (117 atoms): 28 s on one shared H100.", "relaxations with a learned potential, and not DFT, 2 runs (117 to 130 atoms): 1 s each on one shared H100.", "rev-vdW-DF2 relaxation of a slab in our DFT code, 5 runs (117 to 130 atoms): 87 to 473 s each on 16 vCPUs (AMD EPYC, Intel Xeon).", "rev-vdW-DF2 single point on a slab in our DFT code, with a search for lower electronic states, 7 runs (117 to 130 atoms): 42 to 1,601 s each on 16 vCPUs (AMD EPYC, Intel Xeon).", "a search for a fragment's poses with the learned potential PET-MAD (121 atoms): 2,072 s on 16 vCPUs (Intel Xeon).", "a search for a fragment's poses among spectators with the learned potential PET-MAD (130 atoms): 1,719 s on 16 vCPUs (AMD EPYC).", "r²SCAN+rVV10 single point on a slab in our DFT code, with a search for lower electronic states, 4 runs (117 to 130 atoms): 202 to 257 s each on 16 vCPUs (AMD EPYC).", "optB88-vdW single point on a slab in our DFT code, with a search for lower electronic states, 4 runs (117 to 130 atoms): 56 to 101 s each on 16 vCPUs (AMD EPYC, Intel Xeon).", "RPBE single point on a slab in our DFT code, with a search for lower electronic states, 4 runs (117 to 130 atoms): 54 to 91 s each on 16 vCPUs (AMD EPYC, Intel Xeon).", "rev-vdW-DF2 force constants of an adsorbate by finite differences in our DFT code, 3 runs (130 atoms): 756 to 822 s each on 16 vCPUs (AMD EPYC, Intel Xeon).", "rev-vdW-DF2 relaxation with a molecule's height held in our DFT code, with the learned potential PET-MAD choosing the steps, 2 runs (130 atoms): 249 to 344 s each on 16 vCPUs (AMD EPYC)."]}